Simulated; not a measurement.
{"material": "amorphous SiO₂/largely crystalline HfO₂ with an oxide layer of 75% Sc and 25% Be", "family": "dipole layers between amorphous silica and largely crystalline hafnia", "design": {"dopant": "Be", "codopant": "Sc", "share": 75}, "added_cations_1e14_per_cm2": {"Be": 1.81, "Sc": 5.44}, "method": "Learned potentials made this structure. NEP89 quenched the two films, and PET-MAD relaxed them, and then, with every mass set to 25 u, melted the middle of the stack at 5000 K, held it at 3200 K for 4.5 ps, cooled it to 1400 K in 9 ps and then to 100 K, and relaxed it. r²SCAN at 500 eV (PAW, Γ point, dipole correction) then relaxed it for up to 12 steps, towards 0.12 eV/Å. Atoms tagged 0 stayed where the potentials put them, and those tagged 2 moved as one body. The undoped stacks' and crystalline oxides' values were calculated beforehand in the DFT code, with the same PAW files. A threshold shift is the vacuum step of a blank, which is the same stack with a layer of HfO₂, less this stack's.", "check_against_measurements": "This method missed its check: for six elements, differences between mean shifts were 0.32 V off, where 0.25 was allowed and predicting no change gives 0.44. That supports a large change's direction, and not its size. The other quantities are unchecked. No measured shift was compared for Be. Measured with Sc alone, in other stacks: −0.05 V for a whole film of its oxide, with fixed charge taken out (Adachi et al., ECS Transactions 11(4), 157, 2007).", "limits": "There is no silicon channel, gate metal or fixed charge, and the layer was put at the interface by hand. The potentials have no explicit long-range electrostatics. PET-MAD's energies favour large dipoles more than r²SCAN's do, so it probably exaggerates differences between layers. The slab's free faces can set its gap. The melt's height is fixed by an assumed volume for each oxide, which the added thickness mostly repeats.", "note": "This is one small glass. Its step scatters from glass to glass by 0.6 to 1.2 V, depending on the layer, so only the mean of many is a prediction. A state's shares are as the DFT code divides it among the atoms, and another division would give other shares.", "zero_of_the_shifts": "The blank only adds HfO₂ to HfO₂, which should shift nothing, yet its vacuum step lies 0.26 ± 0.05 V from that of the stack with no layer, for an unknown cause. So the zero of these shifts is unsure by about that much, and those from the blank were mostly more negative than the measured ones. This layer's mean shift is negative from the blank and positive from the stack with no layer, so the calculation doesn't show which way it moves a threshold.", "threshold_shift_of_all_cells_V": {"mean": -0.103, "standard_error": 0.061, "cells": 128, "mean_from_the_stack_with_no_layer": 0.162}, "r2SCAN": {"vacuum_step_hafnia_less_silica_eV": -0.86, "slab_gap_eV": 4.427, "highest_filled_state_shares": {"O": 0.95, "Si": 0.0, "Hf": 0.04, "Sc": 0.0, "Be": 0.0}, "lowest_empty_state_shares": {"O": 0.44, "Si": 0.01, "Hf": 0.41, "Sc": 0.13, "Be": 0.0}, "threshold_shift_V": -0.748, "largest_force_left_eV_per_angstrom": 0.078, "dopants": {"Be": {"effective_coordination_number": 3.42, "oxygen_bond_angstrom": 1.577, "share_of_its_oxygens_on_Si": 0.29, "share_of_its_oxygens_on_Hf": 0.71}, "Sc": {"effective_coordination_number": 5.31, "oxygen_bond_angstrom": 2.101, "share_of_its_oxygens_on_Si": 0.29, "share_of_its_oxygens_on_Hf": 0.86}}, "Si_O_Si_bridges": 42, "oxygens_on_one_Si": 12, "O_O_bonds": 0}, "structure_from_the_learned_potentials": {"cell_angstrom": [10.5, 10.5, 28.0], "elements": "O O O Si O Si O Si O O O Si Si O Si O Si O O Si O O O Si Si O O O Si Si O Si O Si O Si O Si O Si O O Si O Si O O O O Si O O O O O O O O O O Si O Si O Si O O O O O Si O Hf Hf O Hf O O O O O O Hf O Hf Hf O Hf O Hf O O O O O Hf Hf Hf O O Hf O Hf O O O O Hf Hf O O O Hf O O O Hf O O Hf O O O Hf O O O O O O Hf O Hf O O O Hf O O Hf O O Hf O O Sc O O Sc O O O Be Sc Be Sc O Sc O O O Sc O", "tags": "1110100110100011111010010000001110010101011001001011010100111100100011102221121221221211112211121112121211212121221211222122212121112122121212211111111111111111111", "positions_angstrom": [[2.986, 5.764, 9.878], [3.306, 1.381, 11.554], [4.68, 0.193, 9.686], [3.048, 6.274, 8.301], [5.544, 5.561, 9.515], [3.704, 4.766, 5.836], [3.866, 1.414, 7.346], [3.424, 0.01, 10.7], [8.839, 9.394, 14.181], [5.513, 8.206, 5.221], [7.912, 6.856, 15.053], [8.765, 9.824, 6.154], [5.03, 0.634, 8.163], [2.208, 0.648, 5.397], [2.213, 8.73, 12.868], [7.771, 6.519, 11.589], [5.616, 7.082, 8.861], [0.047, 6.504, 14.601], [8.318, 1.485, 9.718], [8.962, 6.721, 6.345], [4.923, 6.322, 11.871], [8.94, 5.704, 7.625], [10.147, 10.12, 5.309], [4.38, 5.312, 10.624], [7.987, 1.631, 8.14], [7.657, 6.452, 5.374], [0.04, 3.918, 8.782], [5.44, 9.821, 7.271], [5.764, 9.775, 5.664], [8.961, 4.293, 8.421], [3.328, 9.328, 11.812], [6.36, 7.267, 11.638], [1.12, 1.648, 8.554], [3.611, 1.467, 5.746], [2.461, 5.691, 5.233], [9.188, 5.934, 15.261], [8.666, 0.412, 7.343], [9.919, 10.27, 13.387], [1.766, 6.825, 7.48], [1.012, 0.055, 8.817], [6.324, 6.992, 7.418], [8.334, 4.576, 9.88], [3.003, 2.96, 11.636], [6.371, 1.542, 8.213], [6.106, 6.777, 5.813], [9.112, 0.212, 12.03], [8.414, 3.063, 7.491], [5.112, 5.533, 5.41], [2.232, 10.098, 9.725], [1.471, 6.856, 5.871], [6.17, 7.953, 10.138], [10.191, 10.207, 9.682], [4.819, 0.511, 5.069], [2.078, 3.377, 10.383], [8.879, 8.308, 6.75], [7.503, 2.33, 14.365], [3.632, 4.993, 7.456], [3.628, 3.132, 5.423], [2.253, 7.097, 12.733], [10.487, 2.094, 10.871], [9.485, 0.841, 10.617], [6.117, 8.073, 13.03], [1.202, 9.896, 5.816], [1.726, 8.403, 5.336], [8.534, 5.044, 11.456], [1.096, 9.805, 7.42], [4.09, 7.516, 8.499], [7.354, 10.024, 5.337], [10.071, 5.154, 11.998], [2.398, 3.394, 13.073], [0.787, 2.808, 9.646], [10.402, 6.494, 5.603], [4.133, 9.36, 22.497], [9.39, 9.355, 22.509], [5.28, 0.607, 22.931], [3.283, 9.428, 18.816], [1.79, 0.71, 19.186], [0.354, 2.355, 21.112], [10.134, 9.249, 17.244], [5.606, 5.859, 21.112], [5.276, 4.11, 22.926], [3.897, 1.484, 15.033], [4.129, 5.856, 22.496], [8.136, 2.355, 20.926], [5.906, 4.016, 17.574], [1.471, 0.607, 21.394], [6.966, 7.759, 19.301], [0.365, 7.472, 17.621], [0.895, 3.834, 15.287], [8.388, 9.306, 18.711], [0.357, 9.356, 21.114], [8.131, 5.858, 20.925], [6.968, 0.548, 19.13], [9.47, 7.461, 18.969], [6.68, 5.822, 17.455], [1.466, 7.606, 21.39], [2.993, 3.348, 15.111], [3.307, 2.307, 18.838], [8.773, 4.433, 14.745], [2.84, 0.612, 22.87], [4.166, 6.996, 13.933], [0.033, 7.601, 22.924], [2.991, 5.874, 18.87], [5.276, 7.607, 22.927], [5.153, 7.765, 15.527], [4.265, 0.6, 19.473], [8.094, 0.607, 22.887], [5.967, 1.844, 15.535], [4.131, 2.356, 22.499], [7.468, 8.896, 16.942], [2.879, 5.853, 20.907], [7.387, 2.609, 17.003], [1.467, 4.105, 21.392], [2.885, 9.368, 20.909], [4.237, 4.281, 18.667], [5.611, 9.36, 21.117], [8.462, 2.305, 18.75], [9.635, 5.831, 16.891], [2.836, 4.108, 22.865], [9.388, 2.352, 22.509], [0.351, 5.854, 21.109], [10.083, 2.228, 17.08], [8.091, 7.607, 22.882], [6.721, 4.107, 21.408], [0.033, 4.104, 22.926], [4.944, 9.705, 17.599], [2.884, 2.354, 20.908], [9.544, 4.068, 18.774], [2.837, 7.609, 22.859], [9.5, 0.558, 18.926], [7.16, 8.684, 14.869], [5.056, 1.932, 17.624], [9.385, 5.853, 22.508], [7.621, 4.056, 12.318], [8.09, 4.106, 22.882], [8.14, 9.364, 20.926], [0.64, 4.052, 17.453], [0.037, 0.604, 22.929], [1.679, 7.692, 19.192], [6.726, 0.608, 21.411], [2.348, 9.752, 17.047], [5.61, 2.357, 21.118], [6.721, 7.608, 21.409], [1.747, 4.045, 19.247], [0.785, 9.448, 12.92], [0.598, 0.468, 17.593], [2.324, 2.731, 17.075], [3.09, 8.783, 14.273], [3.999, 9.946, 15.715], [10.373, 1.033, 14.277], [4.329, 3.868, 11.317], [5.972, 10.39, 15.138], [5.498, 0.57, 18.46], [9.551, 2.541, 15.162], [7.744, 3.725, 13.738], [5.88, 7.734, 17.576], [4.15, 7.457, 18.62], [8.246, 5.781, 18.827], [5.043, 3.732, 15.686], [1.735, 5.853, 17.309], [7.016, 3.938, 19.298], [1.043, 5.411, 13.336], [3.275, 5.402, 14.582]]}, "structure_after_r2SCAN": {"cell_angstrom": [10.5, 10.5, 28.0], "elements": "O O O Si O Si O Si O O O Si Si O Si O Si O O Si O O O Si Si O O O Si Si O Si O Si O Si O Si O Si O O Si O Si O O O O Si O O O O O O O O O O Si O Si O Si O O O O O Si O Hf Hf O Hf O O O O O O Hf O Hf Hf O Hf O Hf O O O O O Hf Hf Hf O O Hf O Hf O O O O Hf Hf O O O Hf O O O Hf O O Hf O O O Hf O O O O O O Hf O Hf O O O Hf O O Hf O O Hf O O Sc O O Sc O O O Be Sc Be Sc O Sc O O O Sc O", "tags": "1110100110100011111010010000001110010101011001001011010100111100100011102221121221221211112211121112121211212121221211222122212121112122121212211111111111111111111", "positions_angstrom": [[2.996, 5.716, 9.862], [3.425, 1.294, 11.588], [4.716, 0.132, 9.662], [3.048, 6.274, 8.301], [5.556, 5.536, 9.446], [3.704, 4.766, 5.836], [3.866, 1.414, 7.346], [3.451, -0.026, 10.655], [8.863, 9.191, 13.995], [5.513, 8.206, 5.221], [7.772, 6.713, 14.758], [8.765, 9.824, 6.154], [5.03, 0.634, 8.163], [2.208, 0.648, 5.397], [2.175, 8.567, 12.639], [7.796, 6.542, 11.509], [5.611, 7.069, 8.835], [-0.041, 6.449, 14.489], [8.345, 1.505, 9.715], [8.962, 6.721, 6.345], [4.968, 6.244, 11.796], [8.94, 5.704, 7.625], [10.147, 10.12, 5.309], [4.411, 5.246, 10.557], [7.987, 1.631, 8.14], [7.657, 6.452, 5.374], [0.04, 3.918, 8.782], [5.44, 9.821, 7.271], [5.764, 9.775, 5.664], [8.961, 4.293, 8.421], [3.303, 9.172, 11.606], [6.37, 7.254, 11.546], [0.891, 1.633, 8.381], [3.611, 1.467, 5.746], [2.461, 5.691, 5.233], [9.06, 5.833, 15.037], [8.666, 0.412, 7.343], [9.966, 10.104, 13.298], [1.766, 6.825, 7.48], [0.94, 0.073, 8.783], [6.324, 6.992, 7.418], [8.287, 4.551, 9.845], [3.056, 2.86, 11.474], [6.371, 1.542, 8.213], [6.106, 6.777, 5.813], [9.146, 0.29, 12.052], [8.414, 3.063, 7.491], [5.112, 5.533, 5.41], [2.212, 10.314, 9.682], [1.471, 6.856, 5.871], [6.175, 7.953, 10.073], [10.169, 10.169, 9.695], [4.819, 0.511, 5.069], [2.238, 3.147, 10.111], [8.879, 8.308, 6.75], [7.54, 2.175, 14.083], [3.632, 4.993, 7.456], [3.628, 3.132, 5.423], [2.204, 6.944, 12.515], [10.568, 2.068, 10.826], [9.508, 0.849, 10.608], [6.07, 8.126, 12.854], [1.202, 9.896, 5.816], [1.726, 8.403, 5.336], [8.46, 5.024, 11.41], [1.096, 9.805, 7.42], [4.09, 7.516, 8.499], [7.354, 10.024, 5.337], [9.991, 5.028, 11.959], [2.343, 3.335, 12.839], [0.8, 2.759, 9.54], [10.402, 6.494, 5.603], [4.02, 9.228, 22.154], [9.276, 9.223, 22.166], [5.166, 0.475, 22.588], [3.168, 9.302, 18.484], [1.673, 0.586, 18.809], [0.24, 2.223, 20.77], [10.048, 9.126, 16.908], [5.492, 5.726, 20.769], [5.162, 3.977, 22.584], [3.831, 1.362, 14.714], [4.016, 5.724, 22.154], [8.022, 2.223, 20.584], [5.791, 3.898, 17.264], [1.357, 0.475, 21.052], [6.889, 7.599, 18.98], [0.26, 7.348, 17.27], [0.803, 3.743, 14.942], [8.333, 9.181, 18.406], [0.243, 9.224, 20.771], [8.017, 5.726, 20.583], [6.853, 0.432, 18.806], [9.396, 7.352, 18.655], [6.567, 5.693, 17.126], [1.352, 7.473, 21.048], [2.951, 3.194, 14.86], [3.191, 2.153, 18.505], [8.701, 4.313, 14.563], [2.726, 0.479, 22.527], [4.098, 6.867, 13.758], [-0.081, 7.469, 22.582], [2.872, 5.754, 18.536], [5.162, 7.475, 22.585], [5.083, 7.656, 15.291], [4.154, 0.468, 19.163], [7.98, 0.475, 22.545], [5.948, 1.736, 15.208], [4.017, 2.224, 22.156], [7.388, 8.769, 16.673], [2.765, 5.721, 20.565], [7.242, 2.48, 16.706], [1.353, 3.973, 21.049], [2.771, 9.235, 20.567], [4.097, 4.155, 18.299], [5.497, 9.228, 20.775], [8.342, 2.17, 18.418], [9.474, 5.703, 16.663], [2.722, 3.976, 22.523], [9.274, 2.22, 22.166], [0.237, 5.722, 20.766], [9.947, 2.155, 16.729], [7.977, 7.475, 22.54], [6.608, 3.975, 21.066], [-0.081, 3.972, 22.584], [4.85, 9.575, 17.307], [2.77, 2.222, 20.566], [9.432, 3.926, 18.495], [2.723, 7.477, 22.517], [9.411, 0.449, 18.548], [7.124, 8.596, 14.637], [4.916, 1.792, 17.288], [9.271, 5.721, 22.165], [7.438, 4.106, 12.222], [7.976, 3.974, 22.54], [8.026, 9.232, 20.584], [0.5, 3.936, 17.177], [-0.077, 0.472, 22.587], [1.577, 7.569, 18.843], [6.612, 0.476, 21.069], [2.27, 9.647, 16.705], [5.496, 2.225, 20.776], [6.607, 7.476, 21.066], [1.626, 3.912, 18.913], [0.753, 9.297, 12.653], [0.502, 0.36, 17.155], [2.185, 2.581, 16.737], [3.013, 8.644, 14.056], [3.94, 9.864, 15.434], [10.512, 0.722, 14.33], [4.376, 3.788, 11.213], [5.929, 10.286, 14.87], [5.382, 0.442, 18.139], [9.622, 2.431, 14.785], [7.669, 3.631, 13.585], [5.774, 7.606, 17.294], [4.043, 7.324, 18.303], [8.131, 5.677, 18.504], [4.996, 3.604, 15.333], [1.609, 5.71, 16.985], [6.896, 3.818, 18.964], [0.998, 5.298, 13.265], [3.166, 5.305, 14.41]]}, "run_times": ["melt and quench of 2 cells with the learned potential PET-MAD, 64 runs (163 atoms): 2,626 to 5,977 s each on 4 vCPUs (AMD EPYC, Intel Xeon).", "r²SCAN relaxation, 128 runs (163 atoms): 97 to 1,027 s each on 16 vCPUs (AMD EPYC, Intel Xeon).", "HSE06 single point, 4 runs (163 atoms): 608 to 987 s each on 16 vCPUs (AMD EPYC, Intel Xeon)."]}